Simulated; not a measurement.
{"formula": "GeH4", "space_group": "P2_12_12_1", "property": "band gap", "method": {"name": "HSE06, without phonons or spin–orbit coupling, but for the values that name the coupling", "program": "dft", "known_error": "In our tests on crystals of molecules or rare-gas atoms, HSE06's gap was 2 to 4.6 eV narrower than our G₀W₀'s and 3.8 narrower than one measured band gap, though 0.3 above one edge of absorption."}, "structure": {"cell": {"a": 4.51, "b": 7.151, "c": 7.958}, "sites": [["Ge", "4a", 0.1519, 0.0098, 0.3519], ["H", "4a", 0.0348, 0.5496, 0.3037], ["H", "4a", 0.0445, 0.4255, 0.0123], ["H", "4a", 0.1018, 0.1265, 0.8069], ["H", "4a", 0.2134, 0.8082, 0.9153]], "relaxed_in": "r²SCAN+rVV10", "starting_structure": "a measured one, of the deuterated compound, from the Crystallography Open Database"}, "values": {"band_gap_eV": 7.22, "gap_type": "direct", "valence_top_at": "Γ", "conduction_bottom_at": "Γ", "least_direct_gap_eV": 7.22, "band_gap_with_spin_orbit_eV": 7.19}, "ground_state": {"method": "r²SCAN+rVV10", "program": "dft", "energy_above_hull_meV_per_atom": 104, "band_gap_eV": 6.4, "magnetic_order": "none"}, "notes_on_the_results": {"notes": ["The gap with spin–orbit coupling is HSE06's, less the 0.03 eV that the coupling takes from the gap in r²SCAN on this structure.", "The remaining notes are on the crystal's structure and ground state.", "Its volume ends 6% smaller than in the measured structure from which it began. The calculation leaves out thermal and zero-point expansion."]}, "run_times": {"this_property": ["HSE06 single point with band energies (20 atoms, 24 k-points, bands at 6 k-points): 24 s on 16 vCPUs (Intel Xeon).", "r²SCAN single point, 2 runs (20 atoms): 7 s (54 k-points) and 18 s (144 k-points) on 4 vCPUs (AMD EPYC).", "r²SCAN single point with band energies (20 atoms, 54 k-points, bands at 68 k-points): 8 s on 16 vCPUs (AMD EPYC).", "r²SCAN single point with band energies (20 atoms, 54 k-points, bands at 4 k-points): 9 s on 4 vCPUs (AMD EPYC).", "r²SCAN+SOC single point with band energies (20 atoms, 54 k-points, with a search for the band edges over many further k-points): 28 s on 16 vCPUs (Intel Xeon).", "Together these used 18 vCPU-minutes.", "Of these, the runs added for a study of the band edges with spin–orbit coupling (methods run: r²SCAN, r²SCAN+SOC) used 12 vCPU-minutes.", "A calculation may also rest on runs that weren't added for it."]}}